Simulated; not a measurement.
{"formula": "SrRhPtGa2", "space_group": "P4/nmm", "property": "Bader charges", "method": {"name": "r²SCAN, with Bader's analysis of the density", "program": "our DFT code", "known_error": "In our tests on over 100 crystals, our DFT code's and VASP's mean charges of an element differed by 0.01 e in the median, and by about 0.3 e at most, in perchlorates, where our DFT code's match a calculation with all the electrons."}, "notes": ["Sites are numbered by element in the order of the structure's list, and are given only where an element's atoms differ by 0.05 e or more.", "A Bader charge is not an oxidation state: in a salt it's usually smaller, and in an alloy it also counts how the atoms share the space.", "Our own script averages the atoms' charges, and gives any maximum of the density on a bond between two like atoms of a non-metal or metalloid to those atoms.", "Electrons between the atoms, as in an electride, count as an atom's unless the density has a maximum there.", "The values leave out spin–orbit coupling."], "values": {"mean_charges_e": {"Sr": 1.42, "Rh": -0.81, "Pt": -1.42, "Ga": 0.4}, "charges_of_unlike_sites_e": {"Ga1": 0.51, "Ga2": 0.29}, "mean_basin_volumes_Å3": {"Sr": 17.7, "Rh": 21.3, "Pt": 27.5, "Ga": 15.1}}, "structure": {"origin_choice": 2, "cell": {"a": 4.374, "c": 10.12}, "sites": [["Sr", "2c", 0.25, 0.25, 0.2394], ["Rh", "2a", 0.75, 0.25, 0], ["Pt", "2c", 0.25, 0.25, 0.629], ["Ga", "2b", 0.75, 0.25, 0.5], ["Ga", "2c", 0.25, 0.25, 0.8836]], "relaxed_in": "r²SCAN", "starting_structure": "a calculated one from the Open Quantum Materials Database"}, "ground_state": {"method": "r²SCAN", "program": "our DFT code", "energy_above_hull_meV_per_atom": 0, "magnetic_order": "none"}, "run_times": {"this_property": ["Our DFT code, r²SCAN single point with Bader charges (10 atoms, 486 k-points): 32 s on 4 vCPUs (AMD EPYC)."]}}